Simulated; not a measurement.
{"formula": "Y5Si3", "space_group": "P6_3/mcm", "property": "phonon-limited electrical resistivity", "method": {"name": "Harmonic phonons and their coupling to the electrons by linear response in r²SCAN, without spin–orbit coupling, and then the Boltzmann equation, whose result our own script scales to the converged plasma energy", "program": "dft", "known_error": "In our tests it gave 0.35 to 1.6 times the measured resistivities of 37 compounds, and typically 0.85 times."}, "notes": ["The mesh of phonons stands for a supercell 13 Å wide. The electrons' smearing of 0.4 eV, with which the phonons were calculated, can hide a weak charge-density wave. For the sums over the Fermi surface, the phonons and their coupling were interpolated onto a much denser mesh.", "The resistivity that is given without an axis is the inverse of the conductivity's mean over directions, the mean free path is a mean too, and the plasma energy a root mean square.", "In our tests on 20 superconductors, λ in r²SCAN was typically 1.5 times the value inferred from experiment."], "caution": "Some of these results are doubtful; see the notes after them.", "structure": {"cell": {"a": 8.455, "c": 6.399}, "sites": [["Y", "4d", "1/3", "2/3", 0], ["Y", "6g", 0.2436, 0, 0.25], ["Si", "6g", 0.6062, 0, 0.25]], "relaxed_in": "r²SCAN", "starting_structure": "a calculated one from the Materials Project"}, "values": {"resistivity_300K_microohm_cm": 130, "resistivity_by_axis_300K_microohm_cm": {"a": 130, "c": 140}, "resistivity_rise_300K_percent_per_K": 0.36, "resistivity_77K_microohm_cm": 23, "resistivity_of_8nm_wire_along_best_of_three_axes_300K_microohm_cm": 170, "current_weighted_mean_free_path_300K_nm": 3.6, "drude_lifetime_300K_fs": 13, "electronic_thermal_conductivity_by_wiedemann_franz_300K_W_per_m_K": 5.5, "plasma_energy_eV": 1.7, "plasma_energy_by_axis_eV": {"a": 1.7, "c": 1.7}, "root_mean_square_fermi_speed_1e6_m_per_s": 0.23, "states_of_both_spins_at_fermi_level_per_eV_per_atom": 0.52, "electron_phonon_coupling_lambda": 0.3, "transport_electron_phonon_coupling": 0.36, "phonon_energy_below_which_half_of_the_transport_coupling_lies_meV": 14, "phonon_energy_below_which_half_of_the_resistivity_at_77K_lies_meV": 10}, "measured": ["Measured: resistivity 102 μΩ cm (293 K)."], "ground_state": {"method": "r²SCAN", "program": "dft", "energy_above_hull_meV_per_atom": 0, "magnetic_order": "none"}, "notes_on_the_results": {"notes": ["In μΩ cm, the resistivity is 1207 times the transport coupling, λ_tr, over the square of the plasma energy in eV, times 0.96 for how fully 300 K excites the phonons, and times 0.93 for the rest: the current favours the states that scatter least, and the bands change within kT of the Fermi level. The rise with temperature and the value at 77 K are by Ziman's formula, which at 77 K lay 10 to 80% above the full Boltzmann equation in our tests.", "The wire is a square one along c, the best of three directions at right angles, whose walls scatter every electron diffusely. Wires in other directions may differ: in our two tests on cubic metals, they gave up to 7% more in NiAl, and about twice as much in ReO₃.", "The mean free path isn't scaled to the converged plasma energy, and its convergence with the mesh for the Fermi surface wasn't checked. With an eighth of the points on the mesh for the Fermi surface, the resistivity comes out 2% higher, and changes by up to 3% along single directions, and the wire's differs by 12%. The full mesh's density of states is within 3% of the converged one. The phonons' own mesh wasn't refined.", "The remaining notes are on the crystal's structure and ground state.", "Learned potentials relaxed some other structures of this formula and put them higher, and DFT didn't calculate them, so one may still be lower."]}, "run_times": {"this_property": ["r²SCAN single point, 2 runs (16 atoms): 13 s (36 k-points) and 35 s (288 k-points) on 4 vCPUs (AMD EPYC).", "r²SCAN relaxation (16 atoms, 150 k-points, 2 steps): 11 s on 16 vCPUs (AMD EPYC).", "r²SCAN DFPT electron–phonon coupling with its ground state, Boltzmann resistivity and Eliashberg equations (16 atoms, 6×6×6 k-mesh, 2×2×2 q-mesh, 14×14×14 fine k- and q-mesh): 3.2 h on 60 vCPUs (Intel Xeon).", "Together these used 190 vCPU-hours."]}}